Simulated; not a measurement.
{"fragment": "SiBr2Cl2", "formula": "SiBr2Cl2", "face": "C49-TiSi₂(021)", "about": "Part of a network of reactions for the thermal atomic layer deposition of TiSi2 on itself. The slab was cut from the crystal at rev-vdW-DF2's lattice (a = 3.537, b = 13.585, c = 3.572 Å), and is 8.6 Å thick, with its lowest 56% of atoms held and Si outermost. In rev-vdW-DF2 it had the lowest surface energy, by only 0.1%, of 34 endings of 9 low-index faces that aren't polar, each in its smallest cell, at chemical potentials midway between those of the film's equilibria with its two neighbouring solids. In rev-vdW-DF2's tests of this slab with Cl, CO and an adatom, a finer k-mesh than the energies' moved an energy of adsorption by up to 0.010 eV (0.7%), a wider cell (where the site was the same) by 0.01 eV (0.8%), and more held layers by 0.04 eV (3.3%), where the percentages are of those energies' mean size. By rev-vdW-DF2's static energies this ending would take up more Si even at the film's Si-poor limit, so a lone fragment here binds to a face that would probably be partly covered. The solid TiSi2 of a cycle's reactions is the usual form, against which this one's static energy is -0.015 eV an atom in rev-vdW-DF2. The film is taken to be this form of the crystal, though it may grow in another, or be amorphous.", "method": "Plane-wave PAW DFT. rev-vdW-DF2 made the structures and vibrations, from starts that learned potentials proposed, and r²SCAN+rVV10, optB88-vdW and RPBE are single points on those structures. optB88-vdW is close kin to rev-vdW-DF2, so their agreement shows little, and RPBE has no dispersion, so it binds large fragments too weakly. A star marks what is adsorbed. Each fragment is alone in its cell on a clean face, where a film that grows is crowded and rough. Energies are electronic, with no zero-point energy unless they say so. The slab is Ti30Si60, with its lowest 50 atoms held, in a cell of 1.36 nm² by 27.5 Å, with a dipole correction. Its k-mesh is 2×2 shifted for structures and 3×3 for energies, which are extrapolated from a Gaussian smearing of 0.2 eV. Each energy had a search for lower electronic states. rev-vdW-DF2's also tested for a magnet, and the other methods have spin only where it found one. Free molecules and solids were relaxed in rev-vdW-DF2 too, in cells and meshes of their own, and each method has one cutoff for them and the slab. Atoms count as bonded within 1.22 times the sum of their covalent radii plus 0.1 Å, and hollows of different stacking aren't told apart. Wavenumbers are with the slab held still, so by the reduced mass the stretch of a bond to one of its atoms is too low, by up to about half where that atom is much the lighter.", "search": "The learned potential PET-MAD relaxed 112 starts, which were made by bringing the free molecule down onto the face, so a form that lies behind a barrier isn't among them. It then tried 96 changes to the lowest. Another learned potential relaxed 144 more starts. DFT relaxed 5 of the proposed structures.", "known_errors": ["Against 9 binding energies of H, O and small molecules on Ru, Rh and Ir, derived from measurements, the mean absolute error was 0.33 eV (29% of the mean size) in rev-vdW-DF2, 0.49 (43%) in r²SCAN+rVV10, 0.33 (29%) in optB88-vdW and 0.29 (25%) in RPBE. In rev-vdW-DF2, all of them were too strong. RPBE's error is mostly that of NH₃ and two alkanes, which it binds too weakly or not at all. In rev-vdW-DF2, 7 differences between them of over 0.2 eV (0.61 on average) were 25% off, and 100% had the right sign. So rev-vdW-DF2 missed our pass mark (0.2 eV and 25%, with differences under 50% off and 85% right in sign). Trends between faces are barely tested. No measured case had a halogen, a precursor or a large ligand, or was on Mo or a compound.", "A random 75 early fragments were searched again, about three times as hard and from another seed. In rev-vdW-DF2 that found a state over 0.1 eV lower (3% of a mean formation energy) in 6 of them, by at most 0.8 eV. The larger ones among them had had about 50 to 65 starts on PET-MAD, where later ones have 112."], "adsorption_energy_eV": {"reaction": "SiBr2Cl2(g) → SiBr2Cl2*", "rev-vdW-DF2": -0.41, "r²SCAN+rVV10": -0.42, "optB88-vdW": -0.53, "RPBE": 0.22, "range": "0.75 eV, 190% of their mean size (0.12 eV without RPBE)", "signs": "differ, but only by RPBE's"}, "formation_energy_eV": {"reaction": "2 HCl(g) + SiH4(g) + 2 HBr(g) → SiBr2Cl2* + 4 H2(g)", "rev-vdW-DF2": -3.47, "r²SCAN+rVV10": -3.63, "optB88-vdW": -3.69, "RPBE": -2.46, "range": "1.23 eV, 37% of their mean size (0.22 eV without RPBE)", "signs": "agree"}, "desorption": {"about": "Whole, by detailed balance with an ideal gas, assuming that every collision sticks with no barrier, on 15 sites a nm². It may react sooner. The adsorbate's atoms vibrate harmonically on a rigid slab, with imaginary modes and those under 50 cm⁻¹ raised to that, which understates the entropy of what is loosely bound.", "°C": [200, 300, 400], "rev-vdW-DF2_zero_point_change_on_adsorbing_eV": 0.02, "free_energy_of_adsorption_at_10_Pa_eV": {"optB88-vdW": [0.78, 1.03, 1.29]}, "log10_rate_constant_per_s": {"optB88-vdW": [12.0, 12.8, 13.3]}, "unbound_at_this_structure_or_too_weakly_bound_for_a_rate_in": ["rev-vdW-DF2", "r²SCAN+rVV10", "RPBE"]}, "in_rev-vdW-DF2": {"bonded": "no bond to the slab", "bonds_to_the_slab_Å": "none, and the nearest contact is 3.79 Å", "own_bonds_Å": {"Cl1–Si2": 2.04, "Si2–Cl3": 2.04, "Si2–Br4": 2.21, "Si2–Br5": 2.21}, "bader_charge_e": -0.04, "bader_charges_e": {"Cl1": -0.71, "Si2": 2.68, "Cl3": -0.73, "Br4": -0.64, "Br5": -0.64}, "work_function_eV": {"clean": 4.95, "with_it": 4.91}, "largest_move_of_a_slab_atom_Å": 0.02, "wavenumbers_cm-1": "6 8 11 23 25 28 100 111 161 166 168 303 466 538 579", "structure_Å": "Cl1 0.00 0.00 5.92; Si2 -0.06 0.01 3.88; Cl3 1.76 0.57 3.15; Br4 -1.61 1.43 3.19; Br5 -0.53 -2.03 3.16"}, "run_times": ["a search for a fragment's poses with the learned potential PET-MAD (95 atoms): 424 s on 16 vCPUs (AMD EPYC).", "relaxations with a learned potential, and not DFT (95 atoms): 13 s on one shared H100.", "rev-vdW-DF2 relaxation of a slab, 6 runs (90 to 95 atoms): 52 to 1,929 s each on 16 vCPUs (AMD EPYC, Intel Xeon).", "rev-vdW-DF2 single point on a slab, with a search for lower electronic states, 3 runs (90 to 95 atoms): 22 to 1,066 s each on 16 vCPUs (AMD EPYC, Intel Xeon).", "r²SCAN+rVV10 single point on a slab, with a search for lower electronic states, 2 runs (90 to 95 atoms): 124 to 164 s each on 16 vCPUs (AMD EPYC).", "optB88-vdW single point on a slab, with a search for lower electronic states, 2 runs (90 to 95 atoms): 68 to 78 s each on 16 vCPUs (Intel Xeon).", "RPBE single point on a slab, with a search for lower electronic states, 2 runs (90 to 95 atoms): 38 to 41 s each on 16 vCPUs (AMD EPYC).", "rev-vdW-DF2 force constants of an adsorbate by finite differences in the DFT code (95 atoms): 684 s on 16 vCPUs (AMD EPYC)."]}